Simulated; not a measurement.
{"formula": "SrCu2O2", "space_group": "I4_1/amd", "property": "a calculation that gave no result", "of": "the paramagnet's gap, local moments and mass enhancement, from its d electrons' repulsion", "method": {"name": "DFT+DMFT, starting from the crystal as relaxed in r²SCAN", "program": "Quantum ESPRESSO 7.5", "settings": {"double_counting": "following", "bands": "pbesol", "kelvin": 600, "anion_u": true}, "in_general": "Dynamical mean-field theory solves open d shells' density–density repulsion by quantum Monte Carlo, without magnetic order, spin–orbit coupling or correlations between atoms. It starts from DFT, with a fixed U lowering anions' p levels. U is from linear response (±0.5 eV), and J 70% of the atom's. Gaps are mostly within 1 eV of measurement (Fe₂O₃'s is nearly doubled), γ within about threefold. Some Mott insulators stay metallic. This calculation starts from PBEsol's bands. In our tests its gaps on r²SCAN's and PBEsol's bands differed by up to about 0.8 eV, either way. On r²SCAN's its γ was lower in 9 of 10 metals, typically by 15%, and so further below measurement in 8. On r²SCAN's bands over a third of the high-spin oxides of Mn, Fe and Co didn't settle, and so got no values. On PBEsol's, the fluoride MnF₂'s gap is 2 to 4 eV too narrow. Quantum ESPRESSO gives the bands and U. TRIQS gives the orbitals and lattice sums, and w2dynamics the Monte Carlo, which TRIQS repeats. Our own scripts run the loop, fit the self-energy, and derive gaps, masses and γ."}, "notes": ["Its times may leave out other runs that it had begun."], "structure": {"origin_choice": 2, "cell": {"a": 5.459, "c": 9.795}, "sites": [["Sr", "4a", 0, 0.75, 0.125], ["Cu", "8d", 0, 0, 0.5], ["O", "8e", 0, 0.25, 0.1251]], "relaxed_in": "r²SCAN", "starting_structure": "a calculated one from the Materials Project"}, "notes_on_the_results": {"notes": ["In PBEsol without spin, the d shell of Cu has under 0.25 states in the nearest 1.5 eV of the filled bands or of the empty ones. That is this method's cut-off, so it finds no open shell to correlate."]}, "run_times": {"this_calculation": ["Quantum ESPRESSO, PBEsol ground state with its orbital projections (10 atoms): 45 s on 16 vCPUs (Intel Xeon)."]}}